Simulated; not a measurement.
{"formula": "InAl3As4", "space_group": "P-43m", "property": "phonon spectrum", "method": {"name": "harmonic phonons by finite displacements in r²SCAN", "program": "The DFT code for the forces and phonopy 4.13 for the interpolation, with our own scripts for the force constants and sums", "known_error": "In our tests of r²SCAN on insulators without moments, the highest optical frequency at Γ, without any longitudinal shift, was typically 1.3% from the measured one (91 crystals) and the entropy at 298 K 1.2% (62), with nine in ten within about 6 and 4%, but one soft polar mode was 30% too low."}, "notes": ["The force constants are from frozen waves at 6 distinct wavevectors, on a superlattice that is at least 20 Å across.", "The LO–TO splitting is from Born charges and ε∞ found by perturbation theory with r²SCAN.", "The optical frequencies at Γ are without the shift of the longitudinal modes.", "The sums over the modes are given whether or not the crystal survives to each temperature, and leave out anharmonicity and thermal expansion.", "An instability between the calculated wavevectors could be missed, as could a weak one to a uniform strain.", "The Debye temperature is that of a Debye spectrum with the same mean frequency, and can lie far from the usual one, which rests on the sound waves.", "The dispersion's lines are in the reciprocal axes of the conventional cell, and run from Γ up to the wave that doubles the primitive cell. A point with * is interpolated, which is least sure for the lowest branches, and can make a real mode imaginary. At ζ = 0 the longitudinal modes have their shift for that direction.", "The remaining notes are on the crystal's structure and ground state.", "The gap in r²SCAN is typically 20 to 30% too narrow, by our tests."], "structure": {"cell": {"a": 5.78}, "sites": [["In", "1a", 0, 0, 0], ["Al", "3c", 0, 0.5, 0.5], ["As", "4e", 0.2606, 0.2606, 0.2606]], "relaxed_in": "r²SCAN", "starting_structure": "an ordered model of a disordered alloy, made by putting other elements into a structure from the Materials Project or the Crystallography Open Database and relaxing it with the learned potential PET-OMat"}, "values": {"has_imaginary_modes": false, "highest_frequency_cm-1": 382, "optical_frequencies_at_gamma_cm-1": [76, 76, 76, 108, 108, 108, 212, 212, 213, 221, 221, 221, 313, 313, 313, 346, 346, 346, 368, 368, 368], "highest_longitudinal_frequency_at_gamma_cm-1": 382, "frequencies_at_zone_boundary_cm-1": {"R": [56, 56, 56, 73, 73, 78, 78, 78, 202, 202, 202, 209, 224, 224, 224, 334, 334, 334, 346, 346, 346, 348, 348, 368], "X": [65, 65, 84, 84, 89, 129, 129, 132, 139, 148, 193, 194, 215, 215, 242, 317, 323, 323, 325, 325, 340, 340, 367, 382], "M": [68, 68, 86, 89, 89, 124, 124, 128, 167, 171, 171, 178, 220, 220, 240, 322, 325, 325, 327, 341, 343, 345, 345, 362]}, "dispersion_cm-1": {"(ζ, 0, 0)": {"ζ = 0": [0, 0, 0, 76, 76, 77, 108, 108, 108, 212, 212, 213, 221, 221, 226, 313, 313, 313, 346, 346, 362, 368, 368, 382], "ζ = 1/8*": [24, 24, 35, 78, 78, 81, 110, 110, 112, 206, 209, 209, 221, 221, 230, 313, 313, 314, 345, 345, 362, 363, 363, 381], "ζ = 1/4*": [45, 45, 67, 82, 82, 92, 116, 116, 120, 191, 201, 204, 219, 219, 236, 315, 315, 316, 342, 342, 352, 352, 363, 379], "ζ = 3/8*": [59, 59, 84, 84, 85, 115, 125, 125, 128, 170, 195, 197, 216, 216, 240, 317, 317, 317, 334, 334, 343, 343, 366, 380], "ζ = 1/2": [65, 65, 84, 84, 89, 129, 129, 132, 139, 148, 193, 194, 215, 215, 242, 317, 323, 323, 325, 325, 340, 340, 367, 382]}, "(ζ, ζ, 0)": {"ζ = 0": [0, 0, 0, 76, 76, 77, 108, 108, 108, 212, 212, 213, 221, 221, 226, 313, 313, 313, 346, 346, 362, 368, 368, 382], "ζ = 1/8*": [26, 35, 52, 78, 81, 86, 109, 112, 118, 202, 204, 207, 220, 221, 232, 314, 314, 314, 345, 345, 359, 360, 363, 378], "ζ = 1/4": [47, 62, 82, 83, 94, 110, 111, 118, 135, 185, 185, 198, 217, 220, 238, 315, 316, 320, 338, 342, 346, 353, 355, 372], "ζ = 3/8*": [62, 74, 84, 86, 100, 110, 122, 133, 149, 172, 174, 189, 217, 220, 240, 315, 319, 329, 330, 338, 339, 350, 351, 366], "ζ = 1/2": [68, 68, 86, 89, 89, 124, 124, 128, 167, 171, 171, 178, 220, 220, 240, 322, 325, 325, 327, 341, 343, 345, 345, 362]}, "(ζ, ζ, ζ)": {"ζ = 0": [0, 0, 0, 76, 76, 77, 108, 108, 108, 212, 212, 213, 221, 221, 226, 313, 313, 313, 346, 346, 362, 368, 368, 382], "ζ = 1/8*": [33, 33, 66, 79, 79, 93, 106, 119, 119, 199, 202, 202, 221, 221, 233, 315, 315, 315, 345, 345, 356, 360, 360, 375], "ζ = 1/4*": [53, 53, 81, 81, 90, 100, 130, 130, 142, 186, 186, 187, 221, 221, 237, 319, 319, 320, 341, 341, 347, 352, 352, 364], "ζ = 3/8*": [58, 58, 74, 77, 77, 87, 100, 100, 183, 195, 195, 198, 222, 222, 232, 329, 330, 330, 339, 339, 347, 350, 350, 362], "ζ = 1/2": [56, 56, 56, 73, 73, 78, 78, 78, 202, 202, 202, 209, 224, 224, 224, 334, 334, 334, 346, 346, 346, 348, 348, 368]}}, "density_of_states": {"bin_width_cm-1": 20, "percent_of_modes": [0, 0, 3, 7, 12, 6, 6, 2, 3, 9, 6, 6, 1, 0, 0, 6, 12, 13, 5, 0]}, "mean_frequency_cm-1": 215, "mean_frequency_by_element_cm-1": {"In": 129, "Al": 295, "As": 176}, "debye_temperature_of_the_mean_frequency_K": 412, "widest_gap_cm-1": 71, "branch_groups": [{"branches": 15, "range_cm-1": [0, 242], "kinetic_energy_percent": {"As": 68, "In": 20, "Al": 12}}, {"branches": 9, "range_cm-1": [313, 382], "kinetic_energy_percent": {"Al": 80, "As": 20}}], "zero_point_energy_meV_per_atom": 39.9, "vibrational_free_energy_meV_per_atom": {"50 K": 39, "100 K": 36, "200 K": 20, "298 K": -6, "600 K": -126, "1000 K": -344}, "vibrational_entropy_J_per_K_mol_atoms": {"50 K": 3.1, "100 K": 9.4, "200 K": 20.9, "298 K": 29.4, "600 K": 45.9, "1000 K": 58.4}, "isochoric_heat_capacity_J_per_K_mol_atoms": {"50 K": 5.9, "100 K": 12.8, "200 K": 20.0, "298 K": 22.4, "600 K": 24.3, "1000 K": 24.7}, "isochoric_specific_heat_at_298_K_J_per_g_K": 0.362, "mean_on_site_force_constant_N_per_m": {"In": 148, "Al": 152, "As": 169}, "rms_displacement_along_one_axis_at_298_K_Å": {"In": 0.097, "Al": 0.092, "As": 0.087}, "rms_displacement_along_one_axis_at_0_K_Å": {"In": 0.04, "Al": 0.052, "As": 0.041}}, "ground_state": {"method": "r²SCAN", "program": "dft", "energy_above_hull_meV_per_atom": 11, "magnetic_order": "none"}, "notes_on_the_results": {"notes": ["The zone's boundary is listed only where a wave doubles the cell. The softest mode there has 55% of its kinetic energy on In and 41% on As. In moves furthest."]}, "run_times": {"this_property": ["r²SCAN single point, 5 runs (8 atoms, 128 k-points): 5 to 13 s each on 4 vCPUs (AMD EPYC), summing to 54 s.", "r²SCAN single point, 24 runs: from 11 s (16 atoms, 4×4×4 k-mesh) to 43 s (32 atoms, 32 k-points) on 16 vCPUs (AMD EPYC), summing to 9.8 min.", "r²SCAN DFPT permittivity and Born charges with their ground state (8 atoms, 5×5×5 k-mesh, 5×5×5 k-mesh for the density and further k-points of its own for the field's response): 25 s on 4 vCPUs (AMD EPYC).", "phonopy, phonon spectrum and thermal properties from given force constants (8 atoms): 2 s on 4 vCPUs (Intel Xeon).", "phonopy, phonon density of states from given force constants (8 atoms): 2 s on 4 vCPUs (Intel Xeon).", "phonopy, phonon dispersion from given force constants (8 atoms): 2 s on 4 vCPUs (Intel Xeon).", "Together these used 2.7 vCPU-hours."]}}